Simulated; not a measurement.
{"formula": "LaRhGa2", "space_group": "Cmmm", "property": "plasma frequency and Fermi velocity", "method": {"name": "r²SCAN", "program": "The DFT code and BoltzTraP2 26.3.1", "known_error": "In our tests on 28 metals, its plasma frequencies missed the measured ones by 13% in the median and were mostly too high, most of all in the magnets Fe and FeSn, at 1.7 and 2.6 times the measured."}, "notes": ["BoltzTraP2 interpolated the bands from 585 irreducible k-points. The sums over the Fermi surface are at 300 K, without spin–orbit coupling. The plasma frequency is Drude's, unscreened. All electrons are taken to have one mean free path λ, which isn't calculated. Correlations that make electrons heavier are left out."], "structure": {"cell": {"a": 4.224, "b": 18.565, "c": 4.251}, "sites": [["La", "4i", 0, 0.3564, 0], ["Rh", "4j", 0, 0.0759, 0.5], ["Ga", "2a", 0, 0, 0], ["Ga", "2c", 0.5, 0, 0.5], ["Ga", "4j", 0, 0.2122, 0.5]], "relaxed_in": "r²SCAN", "starting_structure": "a calculated one, made by putting other elements into a structure from the Materials Project or the Crystallography Open Database and relaxing it with the learned potential PET-OMat"}, "values": {"plasma_frequency_eV": 4.31, "rms_fermi_velocity_1e5_m_per_s": 4.69, "resistivity_times_mean_free_path_1e-16_ohm_m2": 13.3, "lowest_plasma_frequency_eV": 2.96, "highest_plasma_frequency_eV": 5.09, "resistivity_times_mean_free_path_along_best_axis_1e-16_ohm_m2": 9.77, "resistivity_times_mean_free_path_along_worst_axis_1e-16_ohm_m2": 27.2}, "ground_state": {"method": "r²SCAN", "program": "dft", "energy_above_hull_meV_per_atom": 41, "magnetic_order": "none"}, "notes_on_the_results": {"notes": ["The plasma frequency is 5.09 eV along c, 4.60 along a and 2.96 along b, with a root mean square of 4.31. On their own k-mesh, these sums have 0.68 states per eV and atom at the Fermi level.", "The resistivity times λ is 9.77 × 10⁻¹⁶ Ω m² along c, 11.6 along a and 27.2 along b, with a harmonic mean of 13.3."]}, "run_times": {"this_property": ["r²SCAN single point with band energies (8 atoms, 270 k-points, bands at 98 k-points): 19 s on 4 vCPUs (AMD EPYC).", "r²SCAN single point with band energies, 4 runs (8 atoms, 270 k-points): from 11 s (bands at 320 k-points) to 15 s (bands at 585 k-points) on 16 vCPUs (AMD EPYC), summing to 51 s.", "BoltzTraP2, band interpolation and Boltzmann transport, 3 runs (8 atoms, 8 bands): from 3 s (98 irreducible k-points) to 6 s (585 irreducible k-points) on 4 vCPUs (AMD EPYC), summing to 13 s.", "Together these used 16 vCPU-minutes."]}}